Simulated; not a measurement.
{"series": "recombinative desorption, as the reaction changes (crystal: Si; face: (001)-2×1; cover of the other sites: H; site: the two atoms of one dimer; strain: strained by +3.0% in its plane)", "what_changes": "the reaction", "about": "These values are gathered from the members' own records, and the series may have further members that aren't given here. A pair of members is compared in the methods that have both. The methods disagree on it if two put it in opposite orders, each by more than any stated margin, and it's otherwise too close to tell if one is within that margin. Signs are counted likewise. A percentage is null where the mean size is within the margin. Agreement between methods doesn't show that they're right.", "quantities": [{"quantity": "the largest rise on the whole way from the reactants to the products, any desorption included, in eV", "methods_and_checks": ["Plane-wave PAW DFT on slabs in the DFT code, with no zero-point terms. A learned potential proposed the structures, r²SCAN+rVV10 converged them, and any other method is a single point on those. This sort of step missed our check against measurements. Against 6 measured barriers to the desorption of H₂ from Si, Ge and diamond, and of HCl and HBr from Ge, with zero-point terms added and the lowest of our mechanisms for each, r²SCAN+rVV10 was off by 0.33 eV on average (15% of their mean size), and too high in 4. On the same structures the error was 0.34 eV (15%) in HSE06-D3(BJ), 0.43 eV (19%) in rev-vdW-DF2, 0.49 eV (21%) in RPBE. Of 8 differences over 0.3 eV between those cases, r²SCAN+rVV10 had the right sign in 8, and was off by 0.63 eV (39%) on average. Most of the references rest on desorption peaks with an assumed prefactor, and are uncertain by about 15%. The largest misses, on diamond, are each for one mechanism. RPBE has no dispersion term, so can put a state that dispersion binds, as it does a large adsorbed molecule, far too high. The methods' agreement is therefore also counted without it. A value “on a cluster” is a hybrid's on the slab, corrected to the named method on a cluster that is cut from it, and so isn't independent of that hybrid's."], "members": [{"member": "Cl* + H* → HCl(g), at the two atoms of one dimer (Si–Cl and Si–H)", "note": "No saddle was found.", "r²SCAN+rVV10": 3.02, "CCSD(T) on a cluster": 2.89, "HSE06-D3(BJ)": 2.95, "rev-vdW-DF2": 2.79, "RPBE": 2.51, "ωB97M-V on a cluster": 3.09}, {"member": "H* + H* → H₂(g), at the two atoms of one dimer (Si–H and Si–H)", "r²SCAN+rVV10": 2.67, "CCSD(T) on a cluster": 2.85, "HSE06-D3(BJ)": 2.63, "rev-vdW-DF2": 2.5, "RPBE": 2.52, "ωB97M-V on a cluster": 2.84}], "agreement": {"margin": 0.03, "all methods but CCSD(T) on a cluster and RPBE and ωB97M-V on a cluster": {"on_each_member's_sign": {"agree": 2, "disagree": 0}, "on_each_pair's_order": {"agree": 1, "disagree": 0}}, "all methods": {"on_each_member's_sign": {"agree": 2, "disagree": 0}, "on_each_pair's_order": {"agree": 0, "disagree": 0, "too_close_to_tell": 1}}, "HSE06-D3(BJ) against r²SCAN+rVV10": {"on_each_member's_sign": {"agree": 2, "disagree": 0}, "on_each_pair's_order": {"agree": 1, "disagree": 0}, "mean_difference": -0.055, "mean_absolute_difference_as_percent_of_the_mean_size": 1.9, "mean_absolute_difference_in_changes_between_members_as_percent_of_their_mean_size": 8.6}, "rev-vdW-DF2 against r²SCAN+rVV10": {"on_each_member's_sign": {"agree": 2, "disagree": 0}, "on_each_pair's_order": {"agree": 1, "disagree": 0}, "mean_difference": -0.2, "mean_absolute_difference_as_percent_of_the_mean_size": 7.0, "mean_absolute_difference_in_changes_between_members_as_percent_of_their_mean_size": 17.1}, "CCSD(T) on a cluster against r²SCAN+rVV10": {"on_each_member's_sign": {"agree": 2, "disagree": 0}, "on_each_pair's_order": {"agree": 1, "disagree": 0}, "mean_difference": 0.025, "mean_absolute_difference_as_percent_of_the_mean_size": 5.4, "mean_absolute_difference_in_changes_between_members_as_percent_of_their_mean_size": 88.6}, "RPBE against r²SCAN+rVV10": {"on_each_member's_sign": {"agree": 2, "disagree": 0}, "on_each_pair's_order": {"agree": 0, "disagree": 0, "too_close_to_tell": 1}, "mean_difference": -0.33, "mean_absolute_difference_as_percent_of_the_mean_size": 11.6, "mean_absolute_difference_in_changes_between_members_as_percent_of_their_mean_size": 102.9}, "ωB97M-V on a cluster against r²SCAN+rVV10": {"on_each_member's_sign": {"agree": 2, "disagree": 0}, "on_each_pair's_order": {"agree": 1, "disagree": 0}, "mean_difference": 0.12, "mean_absolute_difference_as_percent_of_the_mean_size": 4.2, "mean_absolute_difference_in_changes_between_members_as_percent_of_their_mean_size": 28.6}}}, {"quantity": "the reaction energy, in eV", "methods_and_checks": ["Plane-wave PAW DFT on slabs in the DFT code, with no zero-point terms. A learned potential proposed the structures, r²SCAN+rVV10 converged them, and any other method is a single point on those. This sort of step missed our check against measurements. Against 6 measured barriers to the desorption of H₂ from Si, Ge and diamond, and of HCl and HBr from Ge, with zero-point terms added and the lowest of our mechanisms for each, r²SCAN+rVV10 was off by 0.33 eV on average (15% of their mean size), and too high in 4. On the same structures the error was 0.34 eV (15%) in HSE06-D3(BJ), 0.43 eV (19%) in rev-vdW-DF2, 0.49 eV (21%) in RPBE. Of 8 differences over 0.3 eV between those cases, r²SCAN+rVV10 had the right sign in 8, and was off by 0.63 eV (39%) on average. Most of the references rest on desorption peaks with an assumed prefactor, and are uncertain by about 15%. The largest misses, on diamond, are each for one mechanism. RPBE has no dispersion term, so can put a state that dispersion binds, as it does a large adsorbed molecule, far too high. The methods' agreement is therefore also counted without it. A value “on a cluster” is a hybrid's on the slab, corrected to the named method on a cluster that is cut from it, and so isn't independent of that hybrid's."], "members": [{"member": "Cl* + H* → HCl(g), at the two atoms of one dimer (Si–Cl and Si–H)", "r²SCAN+rVV10": 3.02, "CCSD(T) on a cluster": 2.89, "HSE06-D3(BJ)": 2.95, "rev-vdW-DF2": 2.79, "RPBE": 2.51, "ωB97M-V on a cluster": 3.09}, {"member": "H* + H* → H₂(g), at the two atoms of one dimer (Si–H and Si–H)", "r²SCAN+rVV10": 2.17, "CCSD(T) on a cluster": 2.1, "HSE06-D3(BJ)": 2.14, "rev-vdW-DF2": 1.94, "RPBE": 1.85, "ωB97M-V on a cluster": 2.28}], "agreement": {"margin": 0.03, "all methods but CCSD(T) on a cluster and RPBE and ωB97M-V on a cluster": {"on_each_member's_sign": {"agree": 2, "disagree": 0}, "on_each_pair's_order": {"agree": 1, "disagree": 0}}, "all methods": {"on_each_member's_sign": {"agree": 2, "disagree": 0}, "on_each_pair's_order": {"agree": 1, "disagree": 0}}, "HSE06-D3(BJ) against r²SCAN+rVV10": {"on_each_member's_sign": {"agree": 2, "disagree": 0}, "on_each_pair's_order": {"agree": 1, "disagree": 0}, "mean_difference": -0.05, "mean_absolute_difference_as_percent_of_the_mean_size": 1.9, "mean_absolute_difference_in_changes_between_members_as_percent_of_their_mean_size": 4.7}, "rev-vdW-DF2 against r²SCAN+rVV10": {"on_each_member's_sign": {"agree": 2, "disagree": 0}, "on_each_pair's_order": {"agree": 1, "disagree": 0}, "mean_difference": -0.23, "mean_absolute_difference_as_percent_of_the_mean_size": 8.9, "mean_absolute_difference_in_changes_between_members_as_percent_of_their_mean_size": 0.0}, "CCSD(T) on a cluster against r²SCAN+rVV10": {"on_each_member's_sign": {"agree": 2, "disagree": 0}, "on_each_pair's_order": {"agree": 1, "disagree": 0}, "mean_difference": -0.1, "mean_absolute_difference_as_percent_of_the_mean_size": 3.9, "mean_absolute_difference_in_changes_between_members_as_percent_of_their_mean_size": 7.1}, "RPBE against r²SCAN+rVV10": {"on_each_member's_sign": {"agree": 2, "disagree": 0}, "on_each_pair's_order": {"agree": 1, "disagree": 0}, "mean_difference": -0.415, "mean_absolute_difference_as_percent_of_the_mean_size": 16.0, "mean_absolute_difference_in_changes_between_members_as_percent_of_their_mean_size": 22.4}, "ωB97M-V on a cluster against r²SCAN+rVV10": {"on_each_member's_sign": {"agree": 2, "disagree": 0}, "on_each_pair's_order": {"agree": 1, "disagree": 0}, "mean_difference": 0.09, "mean_absolute_difference_as_percent_of_the_mean_size": 3.5, "mean_absolute_difference_in_changes_between_members_as_percent_of_their_mean_size": 4.7}}}]}